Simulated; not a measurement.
{"formula": "Y4Rh9Si5", "space_group": "R-3m", "property": "relaxed structure and formation energy", "method": {"name": "r²SCAN", "program": "dft", "known_error": "On alloys and other crystals with few anions or none in our tests, it missed measured formation enthalpies by 0.05 eV per atom and volumes by 1.5% on average. Its competing phases and elements may have used one too. Put on one zero, their energies agreed within 0.13 meV per atom in nine of ten, but about one magnetic run in fifty ended in another state."}, "notes": ["A learned potential took the relaxation's first steps, and DFT finished it. No distortion of lower symmetry was looked for, except any that an order of spins or orbitals brings, so the crystal may be unstable against one.", "The hull is built from a list of measured and predicted phases of these elements, in the same method. Most of those were relaxed by a learned potential and then loosely by DFT, which in a few left the potential's cell as it was.", "In our tests the cohesive energies of 22 transition metals missed by 0.4 eV per atom on average, and a compound carries its elements' errors in proportion.", "The states at the Fermi level are averaged over about 0.1 eV.", "A label such as Y1 counts that element's sites, in the structure's order.", "The formation energy is relative to hcp Y (ferromagnetic in r²SCAN, unlike the real metal; the moments lower it by about 40 meV per atom), fcc Rh and diamond Si.", "Our list of phases has no other structure of this formula, so none was compared."], "structure": {"cell": {"a": 5.507, "c": 33.471}, "sites": [["Y", "6c", 0, 0, 0.3512], ["Y", "6c", 0, 0, 0.4489], ["Rh", "9d", 0.5, 0, 0.5], ["Rh", "18h", 0.1663, 0.8337, 0.9414], ["Si", "3a", 0, 0, 0], ["Si", "6c", 0, 0, 0.1118], ["Si", "6c", 0, 0, 0.2216]], "relaxed_in": "r²SCAN", "before_relaxation": {"source": "a calculated one from the Materials Project", "space_group": "R-3m", "cell": {"a": 5.511, "c": 33.485}, "sites": [["Y", "6c", 0, 0, 0.3512], ["Y", "6c", 0, 0, 0.4489], ["Rh", "9d", 0.5, 0, 0.5], ["Rh", "18h", 0.1663, 0.8337, 0.9415], ["Si", "3a", 0, 0, 0], ["Si", "6c", 0, 0, 0.1118], ["Si", "6c", 0, 0, 0.2217]]}}, "values": {"formation_energy_eV_per_atom": -1.081, "energy_above_hull_meV_per_atom": 27, "cohesive_energy_eV_per_atom": 6.01, "band_gap_eV": 0.0, "states_at_fermi_level_per_eV_per_atom": 0.43, "unenhanced_sommerfeld_coefficient_mJ_per_K2_per_mol_of_atoms": 1.02, "density_g_per_cm3": 8.06, "volume_Å3_per_atom": 16.28, "magnetic_order": "none", "dimensions_of_bonding": 3, "is_polar": false, "nearest_neighbours_Å": {"Rh–Si": 2.39, "Y–Rh": 3.01, "Y–Si": 3.18}, "neighbours": {"Y1": "9 Rh (3 at 3.01 and 6 at 3.07 Å), 3 Si at 3.24 Å and 4 Y (1 at 3.27 and 3 at 3.40 Å)", "Y2": "6 Si at 3.18 Å, 12 Rh (6 at 3.24 and 6 at 3.35 Å) and 2 Y at 3.27 and 3.42 Å", "Rh1": "4 Si at 2.43 Å, 4 Rh at 2.75 Å and 4 Y at 3.24 Å", "Rh2": "3 Si (2 at 2.39 and 1 at 2.52 Å), 4 Rh (2 at 2.75 and 2 at 2.76 Å) and 5 Y (1 at 3.01, 2 at 3.07 and 2 at 3.35 Å)", "Si1": "6 Rh at 2.52 Å and 6 Y at 3.24 Å [icosahedron]", "Si2 and Si3": "6 Rh at 2.39 to 2.43 Å, 3 Si at 3.18 Å and 3 Y at 3.18 Å"}, "lowest_mixture_of_other_formulas": [{"formula": "YRh2Si", "space_group": "Cmcm", "share_of_atoms": 0.667, "formation_energy_eV_per_atom": -1.097, "structure_is_by_analogy": true}, {"formula": "YRh3Si2", "space_group": "Imma", "share_of_atoms": 0.333, "formation_energy_eV_per_atom": -1.132, "structure_is_from": "the Materials Project"}], "energy_above_that_mixture_meV_per_atom": 27}, "notes_on_the_results": {"notes": ["The relaxed crystal is itself among the listed phases, one from the Materials Project, and the Materials Project or the COD lists a sample in its space group.", "No lower state came from starting with parallel spins."]}, "run_times": {"relaxation_and_ground_state": ["r²SCAN single point, 2 runs (18 atoms): 14 s (49 k-points, spin-polarised) and 17 s (196 k-points, light settings) on 4 vCPUs (AMD EPYC).", "r²SCAN single point, 3 runs (18 atoms): from 10 s (196 k-points, spin-polarised, light settings) to 18 s (392 k-points) on 16 vCPUs, summing to 41 s.", "r²SCAN relaxation (18 atoms, 196 k-points, 5 steps): 13 s on 16 vCPUs (AMD EPYC).", "r²SCAN single point with band energies (18 atoms, 196 k-points, bands at 94 k-points): 15 s on 16 vCPUs (AMD EPYC).", "Together these used 20 vCPU-minutes."]}}